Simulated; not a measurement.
{"formula": "TmRhSn", "space_group": "P-62m", "property": "Mössbauer parameters", "of": {"nucleus": "119Sn"}, "method": {"name": "r²SCAN", "program": "our DFT code", "known_error": "In our tests its isomer shifts missed 27 measured ones by 0.12 mm/s on average, and its splittings were typically a quarter off, and too large for tin(II)."}, "notes": ["The parameters are for atoms at rest. Velocities are for the γ ray of 23.87 keV. The splitting has the sign of eQVzz, for the excited level's tabulated quadrupole moment Q of −132 mb (Stone, IAEA, INDC(NDS)-0833, 2021).", "The isomer shift is against CaSnO₃ or SnO₂, from the density at the nucleus by a straight line that is fitted to the measured shifts of 27 sites. How well it ranks similar crystals hasn't been tested. Any hyperfine field from the 4f moments of Tm is left out.", "Spin–orbit coupling is left out, which can move the gradients at and beside Sn. In our tests it moved some heavy elements' by next to nothing, and Bi's in Bi₂Se₃ by over half.", "Where the asymmetry is near 1, the signs and Vzz's axis say little.", "The remaining notes are on the crystal's structure and ground state.", "Tm is calculated as trivalent, with its 4f electrons held in the core, so their moment and levels are left out. Its PAW file is pslibrary's, regenerated with an added f projector that was set by agreement with VASP.", "The ground state's values with spin–orbit coupling are our DFT code's without it, plus the changes that VASP finds in r²SCAN, since our DFT code can't add it with our PAW files that hold 4f electrons in the core."], "caution": "The crystal's structure or ground state is in some doubt; see the notes after the results.", "values": {"sites": {"Sn": {"isomer_shift_mm_per_s": 1.67, "quadrupole_splitting_mm_per_s": 0.87, "Vzz_1e21_V_per_m2": -9.35, "asymmetry": 0.87, "Vzz_axis": "at right angles to c"}}}, "structure": {"cell": {"a": 7.55, "c": 3.685}, "sites": [["Tm", "3f", 0.4024, 0, 0], ["Rh", "1a", 0, 0, 0], ["Rh", "2d", "1/3", "2/3", 0.5], ["Sn", "3g", 0.7337, 0, 0.5]], "relaxed_in": "r²SCAN", "starting_structure": "a measured one from the Crystallography Open Database"}, "ground_state": {"method": "r²SCAN", "program": "our DFT code", "energy_above_hull_meV_per_atom": 0, "magnetic_order_without_4f_moments": "none"}, "notes_on_the_results": {"notes": ["By Löwdin's projections, Sn's valence shell holds 1.30 s and 2.89 p electrons, of which the p orbital along the axis of Vzz holds 1.05 electrons, and the two across it 0.92 each on average. These counts move charge from anions to cations, so they compare only between sites with like neighbours, and to about 0.03 electron. In our tests an imbalance of under 0.2 electron followed the gradient poorly. In a few test crystals an s electron was worth about +3.6 mm/s of shift, and a p electron −0.4.", "The remaining notes are on the crystal's structure and ground state.", "Learned potentials relaxed some other structures of this formula and put them higher, and DFT didn't calculate them, so one may still be lower."]}, "run_times": {"this_property": ["Our DFT code, r²SCAN single point with electric field gradients (9 atoms, 2,662 k-points): 22 s on 16 vCPUs (AMD EPYC).", "Our DFT code, r²SCAN single point with electric field gradients (9 atoms, 1,377 k-points): 47 s on 4 vCPUs (AMD EPYC).", "Our DFT code, r²SCAN single point (9 atoms, 637 k-points): 28 s on 4 vCPUs (AMD EPYC).", "Together these used 11 vCPU-minutes."]}}